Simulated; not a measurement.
{"formula": "Sc4Sn2CN", "space_group": "P-3m1", "property": "phonon-limited electrical resistivity", "method": {"name": "Harmonic phonons and their coupling to the electrons by linear response in PBEsol, with spin–orbit coupling, and then the Boltzmann equation, whose result our own script scales to the converged plasma energy", "program": "dft", "known_error": "In our tests on 16 heavy metals it gave 0.6 to 1.3 times the measured resistivities, and typically 0.85 times."}, "notes": ["The mesh of phonons stands for a supercell 13 Å wide. The electrons' smearing of 0.4 eV, with which the phonons were calculated, can hide a weak charge-density wave. For the sums over the Fermi surface, the phonons and their coupling were interpolated onto a much denser mesh.", "The resistivity that is given without an axis is the inverse of the conductivity's mean over directions, the mean free path is a mean too, and the plasma energy a root mean square.", "The wire is a square one along the best of three directions at right angles, whose walls scatter every electron diffusely. Wires in other directions may differ: in our two tests on cubic metals, they gave up to 7% more in NiAl, and about twice as much in ReO₃.", "In our tests on 19 superconductors, which were without spin–orbit coupling, λ in PBEsol missed the value inferred from experiment by a factor of 1.4 on average.", "It's in PBEsol since we don't run r²SCAN's linear response with spin–orbit coupling."], "caution": "Some of these results are doubtful; see the notes after them.", "structure": {"cell": {"a": 3.337, "c": 14.579}, "sites": [["Sc", "2d", "1/3", "2/3", 0.0831], ["Sc", "2d", "1/3", "2/3", 0.4191], ["Sn", "2d", "1/3", "2/3", 0.7461], ["C", "1a", 0, 0, 0], ["N", "1b", 0, 0, 0.5]], "relaxed_in": "r²SCAN", "starting_structure": "a calculated one from the Open Quantum Materials Database"}, "values": {"resistivity_300K_microohm_cm": 19, "resistivity_by_axis_300K_microohm_cm": {"a": 13, "c": 240}, "resistivity_rise_300K_percent_per_K": 0.38, "resistivity_77K_microohm_cm": 3.0, "resistivity_of_8nm_wire_along_best_of_three_axes_300K_microohm_cm": 22, "current_weighted_mean_free_path_300K_nm": 9.7, "drude_lifetime_300K_fs": 14, "electronic_thermal_conductivity_by_wiedemann_franz_300K_W_per_m_K": 38, "plasma_energy_eV": 4.2, "plasma_energy_by_axis_eV": {"a": 5.1, "c": 1.3}, "root_mean_square_fermi_speed_1e6_m_per_s": 0.51, "states_of_both_spins_at_fermi_level_per_eV_per_atom": 0.45, "electron_phonon_coupling_lambda": 0.26, "transport_electron_phonon_coupling": 0.36, "phonon_energy_below_which_half_of_the_transport_coupling_lies_meV": 13, "phonon_energy_below_which_half_of_the_resistivity_at_77K_lies_meV": 12}, "ground_state": {"method": "r²SCAN", "program": "dft", "energy_above_hull_meV_per_atom": 19, "magnetic_order": "none"}, "notes_on_the_results": {"notes": ["The values aren't for the structure given, but for the one to which it relaxes again in PBEsol without spin–orbit coupling, where its volume is 2.6% smaller.", "The density of states is averaged over much less than 0.1 eV, and a mean over that range differs from it.", "In μΩ cm, the resistivity is 1207 times the transport coupling, λ_tr, over the square of the plasma energy in eV, times 0.92 for how fully 300 K excites the phonons, and times 0.86 for the rest: the current favours the states that scatter least, and the bands change within kT of the Fermi level. The rise with temperature and the value at 77 K are by Ziman's formula, which at 77 K lay 10 to 80% above the full Boltzmann equation in our tests.", "The mean free path isn't scaled to the converged plasma energy, and its convergence with the mesh for the Fermi surface wasn't checked. With an eighth of the points on the mesh for the Fermi surface, the resistivity comes out within 1%, and the wire's differs by under 1%. The full mesh's density of states is within 3% of the converged one. The phonons' own mesh wasn't refined. At q = (0, 0, 0.5) and q = (0.5, 0, 0.5) in the reciprocal axes of the cell that is given, where a distortion would double the primitive cell, the phonons are merely interpolated, so an instability there could be missed.", "The Fermi level lies on a narrow peak, where the density of states is 27% above its mean over about 0.2 eV either way. The smeared phonons don't feel that peak, and scattering would wash it out, so λ may be too high."]}, "run_times": {"this_property": ["PBEsol single point, 2 runs (8 atoms): 6 s (98 k-points) and 18 s (900 k-points) on 4 vCPUs (Intel Xeon).", "PBEsol relaxation (8 atoms, 288 k-points, 5 steps): 15 s on 4 vCPUs (Intel Xeon).", "PBEsol relaxation (8 atoms, 900 k-points, 5 steps): 16 s on 16 vCPUs (Intel Xeon).", "PBEsol+SOC DFPT electron–phonon coupling with its ground state, Boltzmann resistivity and Eliashberg equations (8 atoms, 432 k-points, 16-point q-mesh, 8,192-point fine k- and q-mesh): 46 min on 60 vCPUs (Intel Xeon).", "Together these used 46 vCPU-hours."]}}